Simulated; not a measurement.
{"formula": "SrAuSi3", "space_group": "I4mm", "property": "sound speeds, the Debye temperature, and rough estimates of the thermal conductivity", "method": {"name": "Christoffel's equation for sound, starting from the crystal as relaxed in PBE+D3", "program": "dft", "run_in": "PBE+D3", "by_quantity": ["Debye temperature, longitudinal speed of sound, transverse speed of sound: PBE+D3, from the elastic constants"], "in_general": "The elastic constants, from strained cells in the ground state's own method, give the speeds and the Debye temperature. Cahill's model gives the conductivity of a glass, and Slack's formula a rough one for the crystal, with no scattering calculated and the anharmonicity guessed from Poisson's ratio. In our test on 51 measured crystals, with r²SCAN's elastic constants, Slack's was typically off by a factor of 2.6, either way. The ground state's own program gives the stresses. Our own scripts fit the elastic constants to them, and apply the published formulas."}, "values": {"longitudinal_sound_speed_of_a_polycrystal_in_km/s": 4.83, "shear_sound_speed_of_a_polycrystal_in_km/s": 2.62, "Debye_mean_of_the_sound_speeds_in_km/s": 2.91, "highest_sound_speed_in_any_direction_in_km/s": 5.05, "lowest_sound_speed_in_any_direction_in_km/s": 2.25, "acoustic_impedance_of_a_polycrystal_in_MRayl": 31.2, "Debye_temperature_from_the_elastic_constants_in_K": 325, "least_lattice_thermal_conductivity_at_300_K_by_Cahill's_model_in_W/(m_K)": 0.73, "lattice_thermal_conductivity_at_300_K_by_Slack's_formula_in_W/(m_K)": null}, "structure": {"cell": {"a": 4.379, "c": 9.882}, "sites": [["Sr", "2a", 0, 0, 0], ["Au", "2a", 0, 0, 0.3675], ["Si", "2a", 0, 0, 0.6195], ["Si", "4b", 0, 0.5, 0.242]], "relaxed_in": "PBE+D3", "starting_structure": "a calculated one from the Materials Project"}, "notes_on_the_results": {"notes": ["Sound, from the elastic constants by the DFT code's PBE+D3: in a polycrystal 4.83 km/s lengthwise and 2.62 in shear, from a bulk modulus of 91.5 GPa, a shear modulus of 44.4 GPa and a density of 6.47 g/cm³. Its acoustic impedance is 31.2 MRayl.", "The three waves' speeds in km/s are 4.57, 3.03 and 2.44 along a; 4.77, 3.03 and 3.03 along c. Over all directions they range from 2.25 to 5.05.", "Debye temperature: 325 K, from a mean speed of 2.91 km/s, which is over the single crystal's directions and weights the slowest waves most.", "Cahill's model gives 0.73 W/(m K) at 300 K for the conductivity that its lattice would have as a glass, which is roughly the least that it could have.", "In PBE+D3 it is a metal, whose electrons carry and scatter heat, so Slack's estimate is left out."]}, "run_times": {"this_calculation": ["PBE+D3 relaxation in a fixed cell for the elastic constants, 4 runs (5 atoms, 16×16×16 k-mesh): from 21 s (4 steps) to 1.8 min (5 steps) on 16 vCPUs, summing to 3.6 min."]}}